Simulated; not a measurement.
{"formula": "CaSnSiO5", "space_group": "C2/c", "property": "the elastic constants, and the bulk, shear and Young's moduli", "method": {"name": "small strains, starting from the crystal as relaxed in optB86b-vdW", "program": "VASP 6.6.1", "run_in": "optB86b-vdW", "as_run": ["VASP strained the relaxed crystal, in optB86b-vdW."], "in_general": "The cell is strained slightly along each independent direction, its atoms are relaxed, and the elastic constants are read from the stresses, in the ground state's own method and magnetic order. The moduli are Hill's means for a dense polycrystal at 0 K. They say how a perfect crystal gives at first, and nothing of when it yields or breaks. Our DFT code, VASP or ABINIT gives the forces and stresses, and our own scripts fit the constants to them. Outside our DFT code they also relax the atoms, and they correct VASP's stress for its cutoff."}, "notes": ["VASP strained the relaxed crystal, in optB86b-vdW."], "caution": "Some of these results are doubtful; see the notes after them.", "structure": {"cell": {"a": 6.695, "b": 8.955, "c": 7.165, "beta": 113.3}, "sites": [["Ca", "4e", 0, 0.3388, 0.25], ["Sn", "4a", 0, 0, 0], ["Si", "4e", 0, 0.6818, 0.25], ["O", "4e", 0, 0.0907, 0.25], ["O", "8f", 0.1135, 0.2126, 0.6295], ["O", "8f", 0.1731, 0.4331, 0.9167]], "relaxed_in": "optB86b-vdW", "starting_structure": "a measured one from the Crystallography Open Database"}, "values": {"bulk_modulus_in_GPa": null, "shear_modulus_in_GPa": null, "Young's_modulus_in_GPa": null}, "notes_on_the_results": {"notes": ["Stiffness: a strain of about 1% moves atoms by up to 0.22 Å, too far for the stresses to be taken as linear in it, so there are no reliable elastic constants. The crystal is very soft along that motion, or unstable. Atoms of the site Ca move furthest, one of them roughly along c, under the strain ε₅ = −1.5%, ε₆ = +1.5% (x along a and y in the plane of a and b).", "A linear fit to the stresses all the same gives, in GPa, C₁₁ = 181, C₁₂ = 72.1, C₁₃ = 59.7, C₂₂ = 298, C₂₃ = 88.2, C₃₃ = 197, C₄₄ = 29.8, C₅₅ = 77.2, C₆₆ = 6.4, C₁₅ = 36.5, C₂₅ = 3.8, C₃₅ = −13.1, C₄₆ = 48.0 (atoms relaxed under strains of about 1%, x along a and y in the plane of a and b). By those the crystal would be mechanically unstable. These numbers may be far off, and don't count as results."]}, "run_times": {"this_calculation": ["The learned potential PET-OMat, finite-difference Hessian to precondition DFT's relaxation, 8 runs (16 atoms): 11 to 13 s each on 4 vCPUs (AMD EPYC), summing to 96 s.", "VASP, optB86b-vdW relaxation in a fixed cell for the elastic constants, 8 runs (16 atoms, 100 k-points): from 2.4 min (3 steps) to 22 min (9 steps) on 32 vCPUs, summing to 77 min.", "Together these used 41 vCPU-hours."]}}